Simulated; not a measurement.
{"property": "binding energies and charge levels of a defect pair", "host": "β-Ga₂O₃", "formula": "Ga2O3", "space_group": "C2/m", "defect": "N on a site of O next to Si on a site of Ga", "symbol": "N_O–Si_Ga", "method": "The defects' values and the gaps are calculated by DFT, and not measured. The main ones are the hybrid HSE06's, with PBE0's and r²SCAN's beside them where those were obtained. The program is the DFT code, a plane-wave PAW code, at 420 eV, with one mean-value k-point in each supercell. In every functional the cell is held at r²SCAN's lattice, and the host's sites and the distances between them are r²SCAN's. At each charge r²SCAN relaxed many starts in the small cell (sites, bonds made or broken, spins and random moves), and the best of those in the main cell. HSE06 then relaxed the best few at the charges that might be stable, with further starts where a carrier might settle on one atom. PBE0, whose gap is wider, relaxed HSE06's lowest states again. Charged cells have Kumagai and Oba's correction (Phys. Rev. B 89, 195205), by our own code, with the static permittivity. Band edges are the perfect crystal's in the same functional, a hybrid's from a coarse mesh plus r²SCAN's change to a fine one, and they aren't shifted to the measured gap. As a check of the size, r²SCAN's lowest structures were relaxed again in the large cell. There is no spin–orbit coupling, dispersion term or vibrational energy. Each run's spin is collinear and fixed. Open shells with no net spin were tried only on dangling bonds in a covalent crystal, or where some moments had turned over by themselves. Holes on separate anions were mostly tried only with parallel spins, so their net spin is undecided.", "known_error": "Against 60 measured levels of pairs, most of them in Si and none a deep one in an oxide, this method's HSE06 missed by 0.09 eV on average and by at most 0.42, so close levels or spins may be in the wrong order, and 14 of the 60 came out metastable or at or beyond a band's edge. Against 18 measured binding energies HSE06 missed by 0.21 eV on average and by at most 0.74, nearly always binding too strongly. Other functionals' values weren't checked against measurements. Levels in wide-gap oxides and nitrides are probably less sure, since they move with the share of exact exchange. The large cell moved about 95% of r²SCAN's levels and bindings by 0.09 eV or less, though it tends to move a layered host's further. Searching 61 defects again, with three times the random moves, found a lower state in HSE06 for 5 of them, by 0.2 to 0.5 eV, and at 7 of 183 stable charges.", "definitions": "The two parts are nearest neighbours of their kinds of site, except where an atom has left its site and joins them, and an interstitial lies beside its partner or on an atom beside it. A binding energy is the separate parts' energy less the pair's, so it's positive where they attract. At a fixed charge the parts share it in the cheapest way that their counted states allow, which may leave a hole (h⁺) or an electron (e⁻) to the crystal. At a given Fermi level each has its own stable charge, and electrons come and go at that level. A neutral defect is the lowest of its neutral state and its charged ones with their carriers given to the crystal, at the band's edge or self-trapped. Each charge has the lowest sites, shape and spin that were found for it, so a level may join states on unlike sites. Levels are thermodynamic. Stable charges, structures and unlabelled values are HSE06's. A level at or just beyond an edge is of a localised state, and may lie inside the real gap, above all where HSE06's is too narrow. Another functional's values are for the same charges, from its own valence band, and may lie outside its own gap. They're left out where no such state was obtained in it, or its lowest isn't counted. A state isn't counted if a carrier has over 30% of its weight spread on the far half of the atoms, so shallow, hydrogen-like levels are missing, and such a donor or acceptor shows as charged across the gap. Nor is one in which the host breaks down at an extreme charge, by joining its anions with more holes than the parts bring or by further atoms leaving their sites, though most that have a milder charge's shape do count, as do most pairs with v_O at +2. Such states weren't searched in full. A state's energy is its cell's less the perfect cell's, with its electrons exchanged at the valence band's top and no reservoir for its atoms. Its nearest atoms are in Å from its middle. An atom's moment is the spin in its share of the cell, which can be a neighbour's dangling bond's. A small v is a vacancy.", "notes_with_values_in_HSE06_unless_they_name_another_method": ["Some of these results are doubtful; see the notes after them."], "band_gap_eV": {"HSE06": 4.18, "PBE0": 4.9, "r2SCAN": 3.03}, "binding_energies": {"at_fixed_charge": [{"reaction": "N_O(+4) + Si_Ga(+1) + h⁺ → N_O–Si_Ga(+6)", "binding_eV": {"HSE06": -1.36}}, {"reaction": "N_O(+4) + Si_Ga(+1) → N_O–Si_Ga(+5)", "doubt": "Undecided, since in HSE06 it would move by +0.7 eV with the rearranged states that aren't counted.", "binding_eV": {"HSE06": -1.62, "PBE0": -1.63}}, {"reaction": "N_O(+1) + Si_Ga(+1) → N_O–Si_Ga(+2)", "binding_eV": {"HSE06": -0.76, "PBE0": -0.76, "r2SCAN": -0.75, "r2SCAN_in_the_large_cell": -0.72}}, {"reaction": "N_O(0) + Si_Ga(+1) → N_O–Si_Ga(+1)", "binding_eV": {"HSE06": -0.1, "PBE0": -0.1, "r2SCAN": -0.08, "r2SCAN_in_the_large_cell": -0.08}}, {"reaction": "N_O(-1) + Si_Ga(+1) → N_O–Si_Ga(0)", "binding_eV": {"HSE06": 0.47, "PBE0": 0.47, "r2SCAN": 0.49, "r2SCAN_in_the_large_cell": 0.48}}], "by_fermi_level_in_HSE06": [{"fermi_level": "the host's own trapped hole's", "reaction": "N_O(+4) + Si_Ga(+1) → N_O–Si_Ga(+6) + e⁻", "binding_eV": {"HSE06": -1.36}}, {"fermi_level": "mid-gap", "reaction": "N_O(0) + Si_Ga(+1) + e⁻ → N_O–Si_Ga(0)", "binding_eV": {"HSE06": 0.09}}, {"fermi_level": "the conduction band's bottom", "reaction": "N_O(-1) + Si_Ga(+1) → N_O–Si_Ga(0)", "binding_eV": {"HSE06": 0.47}}], "between_neutral_defects_in_HSE06": {"binding_eV": {"HSE06": 2.18}, "with_their_carriers_in_the_crystal": ["Si_Ga(+1)"]}, "further_apart_in_r2SCAN": {"charge": 0, "about": "Some pairings beyond nearest neighbours, on the nearest pair's kinds of site, each relaxed once at its spin, with no search. A negative energy means that it's bound more strongly.", "pairings": [{"sites_apart_Å": 3.4, "energy_above_the_nearest_pair_eV": {"r2SCAN": 0.07}}, {"sites_apart_Å": 3.57, "energy_above_the_nearest_pair_eV": {"r2SCAN": 0.12}}, {"sites_apart_Å": 4.23, "energy_above_the_nearest_pair_eV": {"r2SCAN": 0.05}}, {"sites_apart_Å": 4.34, "energy_above_the_nearest_pair_eV": {"r2SCAN": 0.01}}, {"sites_apart_Å": 4.41, "energy_above_the_nearest_pair_eV": {"r2SCAN": 0.12}}, {"sites_apart_Å": 4.41, "energy_above_the_nearest_pair_eV": {"r2SCAN": 0.14}}]}}, "stable_charges_in_HSE06": [6, 5, 2, 1, 0], "charge_transition_levels": [{"transition": "(+6/+5)", "above_valence_band_eV": {"HSE06": 0.5, "PBE0": 0.89}, "below_conduction_band_in_HSE06_eV": 3.68}, {"transition": "(+5/+2)", "above_valence_band_eV": {"HSE06": 0.77, "PBE0": 1.15}, "below_conduction_band_in_HSE06_eV": 3.42}, {"transition": "(+2/+1)", "above_valence_band_eV": {"HSE06": 0.95, "PBE0": 1.33, "r2SCAN": -0.12, "r2SCAN_in_the_large_cell": -0.08}, "below_conduction_band_in_HSE06_eV": 3.24}, {"transition": "(+1/0)", "above_valence_band_eV": {"HSE06": 1.91, "PBE0": 2.3, "r2SCAN": 1.16, "r2SCAN_in_the_large_cell": 1.17}, "below_conduction_band_in_HSE06_eV": 2.28}], "levels_of_metastable_charges_between": [{"transition": "(+5/+4)", "above_valence_band_eV": {"HSE06": 1.17}, "below_conduction_band_in_HSE06_eV": 3.02}, {"transition": "(+4/+3)", "above_valence_band_eV": {"HSE06": 1.27, "r2SCAN": -0.01}, "below_conduction_band_in_HSE06_eV": 2.91}], "parts_alone": {"N_O": {"stable_charges_in_HSE06": [4, 2, 1, 0, -1], "charge_transition_levels": [{"transition": "(+4/+2)", "above_valence_band_eV": {"HSE06": 0.97, "PBE0": 1.35, "r2SCAN": 0.0, "r2SCAN_in_the_large_cell": 0.0}, "below_conduction_band_in_HSE06_eV": 3.21}, {"transition": "(+2/+1)", "above_valence_band_eV": {"HSE06": 1.22, "PBE0": 1.61, "r2SCAN": 0.31, "r2SCAN_in_the_large_cell": 0.31}, "below_conduction_band_in_HSE06_eV": 2.96}, {"transition": "(+1/0)", "above_valence_band_eV": {"HSE06": 1.61, "PBE0": 1.99, "r2SCAN": 0.55, "r2SCAN_in_the_large_cell": 0.57}, "below_conduction_band_in_HSE06_eV": 2.58}, {"transition": "(0/-1)", "above_valence_band_eV": {"HSE06": 2.48, "PBE0": 2.87, "r2SCAN": 1.72, "r2SCAN_in_the_large_cell": 1.73}, "below_conduction_band_in_HSE06_eV": 1.71}], "levels_of_metastable_charges_between": [{"transition": "(+4/+3)", "above_valence_band_eV": {"HSE06": 1.07, "PBE0": 1.46, "r2SCAN": 0.09, "r2SCAN_in_the_large_cell": 0.08}, "below_conduction_band_in_HSE06_eV": 3.11}, {"transition": "(+3/+2)", "above_valence_band_eV": {"HSE06": 0.87, "PBE0": 1.25, "r2SCAN": -0.08, "r2SCAN_in_the_large_cell": -0.08}, "below_conduction_band_in_HSE06_eV": 3.31}]}, "Si_Ga": {"stable_charges_in_HSE06": [1], "charge_transition_levels": []}}, "states": [{"method": "HSE06", "charge": 6, "stable_for_fermi_levels_eV": [0.0, 0.5], "net_spin_μB": 0, "structure": "One O lies between the sites, with 1 N at 1.21 Å, 4 O at 2.10 to 2.71 Å and 1 Ga at 2.20 Å. One N lies between the sites, with 2 O at 1.21 to 1.26 Å and 1 Ga at 2.18 Å. One Si lies between the sites, with 4 O at 1.62 to 1.73 Å. A 4-fold site of Ga is empty, 2.29 Å from the O, 2.92 Å from the N and 1.12 Å from the Si. A 3-fold site of O is empty, 1.04 Å from the O, 1.09 Å from the N and 4.14 Å from the Si. A 4-fold site of O is empty, 1.94 Å from the O, 3.11 Å from the N and 2.97 Å from the Si. Of the host's other atoms, these have drawn apart: Ga–O from 1.94 to 3.02 Å and O–Ga from 1.94 to 2.53 Å.", "energy_eV": {"HSE06": 3323.356}, "of_which_Kumagai_Oba_correction_eV": 4.769, "nearest_atoms": ["O -0.80 -0.37 0.03", "N -0.80 -1.03 -0.98", "Si 2.19 0.73 -0.37", "O 0.17 -1.81 -1.14", "O 2.09 2.10 0.48", "O 1.13 0.71 -1.60", "O 2.14 -0.65 0.50", "O 3.91 0.72 -0.48", "Ga -2.22 -0.80 -2.61", "Ga -2.33 0.90 0.97", "Ga -2.15 -2.51 1.11", "Ga -0.32 2.42 3.06", "Ga -0.33 -0.94 3.15", "O -0.55 0.73 3.98", "O -2.16 -0.71 2.14", "O -0.67 -0.75 -3.56", "O -0.23 -2.30 1.67", "O -2.15 2.21 2.31", "O -1.67 2.19 -0.25"]}, {"method": "HSE06", "charge": 5, "stable_for_fermi_levels_eV": [0.5, 0.77], "net_spin_μB": 1, "structure": "One O lies between the sites, with 1 N at 1.29 Å, 1 Ga at 2.01 Å and 2 O at 2.21 to 2.59 Å. One N lies 0.92 Å from a 3-fold site of O, with 2 O at 1.29 to 1.37 Å and 1 Ga at 2.03 Å. One Si lies between the sites, with 4 O at 1.62 to 1.73 Å. A 4-fold site of Ga is empty, 2.12 Å from the O, 2.96 Å from the N and 1.10 Å from the Si. A 4-fold site of O is empty, 1.77 Å from the O, 3.03 Å from the N and 2.94 Å from the Si. The two empty sites are 1.87 Å apart. Of the host's other atoms, these have drawn apart: Ga–O from 1.94 to 3.04 Å. Its largest moments, in μB, are 0.50 on N and 0.34 on O.", "energy_eV": {"HSE06": 3323.857}, "of_which_Kumagai_Oba_correction_eV": 3.27, "nearest_atoms": ["O -1.04 -0.37 -0.03", "N -1.25 -1.24 -0.95", "Si 1.85 0.54 -0.45", "O -0.11 -1.93 -1.30", "O 0.82 0.57 -1.69", "O 1.78 1.92 0.39", "O 1.84 -0.85 0.40", "O 3.58 0.54 -0.59", "Ga -2.55 0.67 0.79", "Ga -2.50 -1.00 -2.53", "Ga -0.64 2.22 2.95", "Ga -0.67 -1.15 3.00", "O -0.88 0.53 3.86", "O -2.44 1.98 2.16", "O -2.48 -0.94 2.04", "Ga -2.42 -2.69 0.92", "O -2.01 2.06 -0.41", "Ga 0.83 -2.39 0.32", "O -0.53 -2.51 1.53"], "next_state_found": {"method": "HSE06", "higher_by_eV": {"HSE06": 0.35}, "net_spin_μB": 1, "structure": "One N lies between the sites, with 1 O at 1.14 Å and 1 Ga at 2.16 Å. One Si lies between the sites, with 4 O at 1.62 to 1.73 Å. A 4-fold site of Ga is empty, 2.08 Å from the N and 1.13 Å from the Si. A 4-fold site of O is empty, 1.72 Å from the N and 2.97 Å from the Si. The two empty sites are 1.87 Å apart. Those two atoms are 3.06 Å apart. Of the host's other atoms, these have drawn together: Ga–Ga from 3.61 to 2.77 Å. Of the host's other atoms, these have drawn apart: Ga–O from 1.94 to 2.84 Å, Ga–O from 1.83 to 2.56 Å and Ga–O from 1.94 to 2.78 Å. Its largest moments, in μB, are 0.53 on N and 0.35 on O."}}, {"method": "HSE06", "charge": 4, "stable_for_fermi_levels_eV": null, "net_spin_μB": 0, "structure": "One O lies between the sites, with 1 N at 1.39 Å, 1 Ga at 1.88 Å and 1 O at 2.28 Å. One N lies 0.74 Å from a 3-fold site of O, with 2 O at 1.39 to 1.45 Å and 2 Ga at 1.98 to 2.11 Å. One Si lies between the sites, with 4 O at 1.61 to 1.74 Å. A 4-fold site of Ga is empty, 2.06 Å from the O, 3.09 Å from the N and 1.08 Å from the Si. A 4-fold site of O is empty, 1.70 Å from the O, 3.00 Å from the N and 2.91 Å from the Si. The two empty sites are 1.87 Å apart. Of the host's other atoms, these have drawn apart: Ga–O from 1.94 to 3.06 Å.", "energy_eV": {"HSE06": 3325.026}, "of_which_Kumagai_Oba_correction_eV": 2.042}, {"method": "HSE06", "charge": 3, "stable_for_fermi_levels_eV": null, "net_spin_μB": 1, "structure": "One N lies 0.73 Å from a 3-fold site of O, with 1 O at 1.36 Å, 1 Si at 1.87 Å and 1 Ga at 2.04 Å. One Si lies on a 4-fold site of Ga, with 3 O at 1.61 to 1.63 Å and 1 N at 1.87 Å. Those two atoms are 1.87 Å apart. Its largest moments, in μB, are 0.64 on N and 0.19 on O.", "energy_eV": {"HSE06": 3326.295}, "of_which_Kumagai_Oba_correction_eV": 1.227}, {"method": "HSE06", "charge": 2, "stable_for_fermi_levels_eV": [0.77, 0.95], "net_spin_μB": 0, "structure": "One N lies 0.58 Å from a 3-fold site of O, with 1 O at 1.51 Å, 1 Si at 1.83 Å and 2 Ga at 1.99 to 2.12 Å. One Si lies on a 4-fold site of Ga, with 3 O at 1.62 to 1.65 Å and 1 N at 1.83 Å. Those two atoms are 1.83 Å apart.", "energy_eV": {"HSE06": 3326.153}, "of_which_Kumagai_Oba_correction_eV": 0.539, "nearest_atoms": ["N 0.44 0.72 0.36", "Si -0.44 -0.72 -0.36", "O 0.15 0.77 1.84", "O -0.73 -0.58 -1.95", "O 0.46 -2.08 -0.17", "O -1.72 -0.74 0.67", "Ga -0.44 2.33 -0.42", "Ga 2.54 0.82 0.17"], "next_state_found": {"method": "HSE06", "higher_by_eV": {"HSE06": 0.35}, "net_spin_μB": 0, "structure": "One N lies 0.60 Å from a 3-fold site of O, with 1 O at 1.51 Å, 1 Si at 1.95 Å and 2 Ga at 1.99 Å. One Si lies on a 6-fold site of Ga, with 5 O at 1.77 to 1.89 Å and 1 N at 1.95 Å. Those two atoms are 1.95 Å apart."}}, {"method": "HSE06", "charge": 1, "stable_for_fermi_levels_eV": [0.95, 1.91], "net_spin_μB": 1, "structure": "One N lies on a 3-fold site of O, with 1 Si at 1.75 Å and 2 Ga at 1.92 to 2.03 Å. One Si lies on a 4-fold site of Ga, with 3 O at 1.64 to 1.65 Å and 1 N at 1.75 Å. Those two atoms are 1.75 Å apart. Its largest moments, in μB, are 0.85 on N.", "energy_eV": {"HSE06": 3327.101}, "of_which_Kumagai_Oba_correction_eV": 0.121, "nearest_atoms": ["N 0.48 0.72 0.15", "Si -0.48 -0.72 -0.15", "O -0.87 -0.68 -1.74", "O 0.42 -2.07 0.11", "O -1.69 -0.70 0.97", "Ga -0.48 2.35 -0.13", "Ga 2.47 0.84 0.49", "O -0.02 0.86 2.78"], "next_state_found": {"method": "HSE06", "higher_by_eV": {"HSE06": 0.63}, "net_spin_μB": 1, "structure": "One N lies 0.30 Å from a 4-fold site of O, with 1 Si at 1.75 Å and 3 Ga at 2.02 to 2.54 Å. One Si lies on a 4-fold site of Ga, with 3 O at 1.64 to 1.65 Å and 1 N at 1.75 Å. Those two atoms are 1.75 Å apart. Its largest moments, in μB, are 0.81 on N."}}, {"method": "HSE06", "charge": 0, "stable_for_fermi_levels_eV": [1.91, 4.18], "net_spin_μB": 0, "structure": "One N lies on a 4-fold site of O, with 1 Si at 1.71 Å and 3 Ga at 1.98 to 2.05 Å. One Si lies on a 4-fold site of Ga, with 3 O at 1.67 Å and 1 N at 1.71 Å. Those two atoms are 1.71 Å apart.", "energy_eV": {"HSE06": 3329.008}, "of_which_Kumagai_Oba_correction_eV": 0, "nearest_atoms": ["N -0.62 0.00 0.59", "Si 0.62 0.00 -0.59", "O 0.25 0.00 -2.21", "O 1.56 -1.37 -0.38", "O 1.56 1.37 -0.38", "Ga -2.50 0.00 -0.05", "Ga -0.82 1.47 2.00", "Ga -0.82 -1.47 2.00", "O -1.20 0.00 3.24"], "next_state_found": {"method": "HSE06", "higher_by_eV": {"HSE06": 0.16}, "net_spin_μB": 0, "structure": "One N lies on a 3-fold site of O, with 1 Si at 1.66 Å and 2 Ga at 1.84 to 1.90 Å. One Si lies on a 4-fold site of Ga, with 1 N at 1.66 Å and 3 O at 1.67 to 1.69 Å. Those two atoms are 1.66 Å apart."}}], "search": {"charges_tried": [-2, -1, 0, 1, 2, 3, 4, 5, 6, 7, 8], "r2SCAN_relaxations_in_the_small_cell": 633, "r2SCAN_relaxations_in_the_main_cell": 56, "HSE06_relaxations": 24}, "host_crystal": {"lattice": "relaxed in r²SCAN", "primitive_cell_Å": ["0.0000 3.0389 0.0000", "-1.3883 0.0000 5.6397", "6.1273 -1.5195 0.0024"], "atoms_Å": ["Ga 0.7000 0.0000 1.6630", "Ga 4.0390 1.5195 3.9792", "Ga 3.9246 0.0000 1.0480", "Ga 0.8144 1.5195 4.5941", "O 1.1667 0.0000 3.4363", "O 3.5723 1.5195 2.2059", "O 2.0360 0.0000 0.3591", "O 2.7030 1.5195 5.2830", "O 5.0319 0.0000 4.2674", "O -0.2929 1.5195 1.3748"], "static_permittivity_in_r2SCAN_xx_yy_zz": [10.2, 10.4, 12.2], "supercells": {"small": {"atoms": 80, "nearest_image_Å": 9.5}, "main": {"atoms": 170, "nearest_image_Å": 12.6, "matrix": [[-2, -2, -1], [-4, 1, 0], [1, -1, -2]], "k_point": [0.23, -0.188, -0.083]}, "large": {"atoms": 340, "nearest_image_Å": 16.3}}}, "notes_on_the_results": {"notes_with_values_in_HSE06_unless_they_name_another_method": ["N_O–Si_Ga(+6) has more of the host's atoms off their sites than at 0, so its further carriers may be held by the rearranged host as much as by the defect.", "N_O–Si_Ga(+6) has a charge correction of 4.8 eV, so its energy is less sure.", "N_O–Si_Ga(+6) fits a point charge poorly, so its correction may be off by 0.3 eV, by a rough estimate.", "N_O–Si_Ga(+5) was, in r²SCAN, 0.39 eV lower with its parts further apart, which isn't counted.", "N_O–Si_Ga(+5) has rearranged so that its parts' sites are 3.29 Å apart, against 1.83 Å for the nearest such sites, so its binding and levels aren't those of a plain pair on nearest sites. One on neighbouring sites was 0.35 eV higher.", "N_O–Si_Ga(+5) has more of the host's atoms off their sites than at 0, so its further carriers may be held by the rearranged host as much as by the defect.", "N_O–Si_Ga(+5) has a charge correction of 3.3 eV, so its energy is less sure.", "N_O–Si_Ga(+5) fits a point charge poorly, so its correction may be off by 0.2 eV, by a rough estimate.", "N_O–Si_Ga(+5) has a state in which atoms of the host have joined or left their sites, which isn't counted, whether the host or a guest holds the further holes. It would lie under the less positive charges for a Fermi level below 0.99 eV. The state that is given lies 0.70 eV above it.", "N_O–Si_Ga(+6) has a state in which atoms of the host have joined or left their sites, which isn't counted, whether the host or a guest holds the further holes. It would lie under the less positive charges for a Fermi level below 0.95 eV. The state that is given lies 0.99 eV above it.", "N_O(+5) has a state in which atoms of the host have joined or left their sites, which isn't counted, whether the host or a guest holds the further holes. It would lie under the less positive charges for a Fermi level below 1.03 eV.", "In HSE06 the host traps a hole by itself, 0.24 eV from the band's edge, so a further one that a defect holds no more than 0.05 eV deeper isn't counted."]}, "run_times": ["search of many r²SCAN relaxations, four at a time, in the small cell, 14 runs (80 atoms): 773 to 2,317 s each on 16 vCPUs (AMD EPYC, Intel Xeon).", "r²SCAN relaxation, in the main cell, 63 runs: 52 to 436 s each on 8 vCPUs (AMD EPYC, Intel Xeon).", "HSE06 band edges, in the primitive cell (10 atoms): 16 s on 32 vCPUs (AMD EPYC).", "r²SCAN band edges, in the primitive cell, 2 runs (10 atoms): 4 to 44 s each on 32 vCPUs (AMD EPYC).", "HSE06 relaxation, in the main cell, 25 runs: 7 to 21 s each on one H100.", "r²SCAN relaxation, in the large cell: 58 s on 32 vCPUs (AMD EPYC).", "r²SCAN relaxation, in the large cell, 5 runs: 6 to 11 s each on one H100.", "PBE0 relaxation, in the main cell, 6 runs: 6 to 10 s each on one H100.", "PBE0 band edges, in the primitive cell (10 atoms): 13 s on 32 vCPUs (AMD EPYC)."]}